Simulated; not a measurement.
{"formula": "Pt2In3", "space_group": "P-3m1", "property": "surface energy and work function", "of": {"face": "(1 0 -1 0)", "terminations": ["PtIn, with PtIn at 1.32 Å beneath it as cut", "In, with PtIn at 1.32 Å beneath it as cut"]}, "method": {"name": "r²SCAN on a slab", "program": "dft", "known_error": "In our r²SCAN tests, work functions were 0.2 eV too low on average and up to 0.7 (37 faces of 16 crystals), and five elements' mean surface energies within 21% of measurement; compounds' are untested."}, "notes": ["The surface stress is rough: in our test on one face of a metal, it went from 0.8 to 1.9 N/m with the mesh and the thickness.", "The cut breaks 19.7 Pt–In (2.79 to 2.84 Å), 15.7 In–In (3.12 to 3.28 Å) and 3.9 Pt–Pt (3.20 Å) bonds per nm², for the two new faces together.", "The slab's two sides differ, so its energy and stress are their means, and any pair of numbers is in the order of the terminations.", "The slab is bare and stoichiometric. A learned potential (PET-OMat) chose its cut and starting positions, from which r²SCAN relaxed it, with its middle held. A reconstruction may have been missed, and no other thickness was tried.", "The values leave out spin–orbit coupling."], "values": {"mean_surface_energy_J_per_m2": 1.03, "work_function_eV": [4.38, 4.12], "mean_tensile_surface_stress_averaged_over_directions_N_per_m": 1.5, "outer_atoms_move_out_from_slab_middle_A": [{"Pt": -0.22, "In": -0.04}, {"In": 0.11}]}, "structure": {"cell": {"a": 4.566, "c": 5.569}, "sites": [["Pt", "2d", "1/3", "2/3", 0.1623], ["In", "1a", 0, 0, 0], ["In", "2d", "1/3", "2/3", 0.6504]], "relaxed_in": "r²SCAN", "starting_structure": "a calculated one from the Materials Project", "slab": {"atoms": 20, "thickness_A": 15.8, "surface_cell": {"a": 4.57, "b": 5.57, "gamma": 90.0}}}, "ground_state": {"method": "r²SCAN", "program": "dft", "energy_above_hull_meV_per_atom": 14, "magnetic_order": "none"}, "notes_on_the_results": {"notes": ["Another cut of this face gives 1.02 J/m²."]}, "run_times": {"this_property": ["The learned potential PET-OMat, first guess at the structure, which DFT may not use (5 atoms): 10 s on 4 vCPUs (Intel Xeon).", "The learned potential PET-OMat, screening and relaxations of candidate slabs, 3 runs (at most 112 atoms): from 20 s (1 face) to 2.1 min (13 faces) on 16 vCPUs (AMD EPYC), summing to 3.2 min.", "r²SCAN relaxation in a fixed cell, 4 runs (cell with vacuum, 4 steps): from 25 s (15 atoms, 64 k-points) to 3.5 min (40 atoms, 25 k-points) on 16 vCPUs (AMD EPYC), summing to 8.4 min.", "r²SCAN single point, 4 runs: from 33 s (10 atoms, 1,088 k-points) to 97 s (40 atoms, 64 k-points, cell with vacuum) on 16 vCPUs (AMD EPYC), summing to 3.8 min.", "r²SCAN single point, 4 runs: from 16 s (5 atoms, 12×12×12 k-mesh) to 96 s (5 atoms, 3,024 k-points) on 4 vCPUs, summing to 4.1 min.", "Together these used 4.4 vCPU-hours.", "These runs were for 4 cuts of its faces together."]}}